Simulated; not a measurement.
{"formula": "Cu2FeSnS4", "space_group": "I-42m", "property": "altermagnetism and spin splitting", "method": {"name": "r²SCAN", "program": "dft", "known_error": "Its classing of a given order agreed with a second analysis for all 137 antiferromagnets in our tests, so it is as sure as the calculated order and structure."}, "notes": ["These values belong to the calculated collinear order, which may well not be the real one, and another order would have others.", "The values leave out spin–orbit coupling.", "The remaining notes are on the crystal's structure and ground state.", "r²SCAN can choose the wrong magnetic order, or give one to a crystal that really has none."], "caution": "The crystal's structure or ground state is in some doubt; see the notes after the results.", "values": {"is_altermagnet": false, "largest_spin_moment_within_a_sphere_μB": 3.23}, "structure": {"cell": {"a": 5.447, "c": 10.626}, "sites": [["Cu", "4d", 0, 0.5, 0.25], ["Fe", "2a", 0, 0, 0], ["Sn", "2b", 0, 0, 0.5], ["S", "8i", 0.2391, 0.2391, 0.1321]], "relaxed_in": "r²SCAN", "starting_structure": "a measured one from the Crystallography Open Database"}, "ground_state": {"method": "r²SCAN", "program": "dft", "energy_above_hull_meV_per_atom": 21, "magnetic_order": "antiferromagnetic"}, "notes_on_the_results": {"notes": ["In the calculated order, spins are opposed in all of the Fe–Fe pairs at 5.45 Å and in half at 6.56 Å. The real crystal's pattern can be another.", "It isn't an altermagnet, since a translation takes one spin's atoms to the other's, which makes the two spins' bands the same at every k-point. None of the orders that were searched is one.", "The remaining notes are on the crystal's structure and ground state.", "Without a U, the gap in r²SCAN of a compound with moments on an open d shell can be several times too narrow."]}}